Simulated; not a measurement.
{"formula": "Ga4SnS7", "space_group": "Pc", "property": "relaxed structure and ground state", "method": {"name": "r²SCAN+D3", "program": "dft", "in_general": "The crystal is relaxed with density functional theory in a plane-wave PAW code, using r²SCAN+D3, with spin. That is r²SCAN, a meta-GGA functional, with the D3(BJ) correction for dispersion forces. DFT starts from a learned potential's guess (PET-MAD or PET-OMat) where that lies near the starting structure, and from the starting structure too where the guess goes far. A few collinear magnetic orders are tried wherever a moment survives, and the relaxation keeps the starting symmetry unless such an order lowers it. All this is at 0 K, for perfectly ordered crystals, without zero-point energy, spin–orbit coupling or a Hubbard U. D3 adds an attraction between pairs of atoms, whose strength goes by their elements and their numbers of neighbours. It is used with Becke–Johnson damping and without its three-body term. D4 has one, but its pair terms differ too, since they depend on charges and have other fitted numbers. In the binding between layers, chains or molecules, that difference outweighed the triples in about half of 38 crystals that we compared. For some elements the pairs' strength can change abruptly with the number of neighbours, which put steps of up to 75 meV per atom in the energies of their measured crystals as we scaled the cells. Such steps turned up with Cr, Mn, Fe, Co, Ni, Ge, Mo, Tc, Ru, Pd, In, Sn, W, Re, Tl and Pb, though seldom with some of them."}, "notes": ["The dispersion term of r²SCAN+D3 can change abruptly with an atom's number of neighbours. As we scaled measured crystals' cells, this put steps of up to 6 meV per atom in the energies of some with Sn. We didn't check this crystal or its elements' references for such a step. One could make its cell and energy wrong."], "structure": {"cell": {"a": 7.264, "b": 6.358, "c": 12.417, "beta": 106.55}, "sites": [["Ga", "2a", 0, 0.0631, 0], ["Ga", "2a", 0.2513, 0.4234, 0.5094], ["Ga", "2a", 0.3735, 0.248, 0.2439], ["Ga", "2a", 0.5069, 0.0751, 0.0026], ["Sn", "2a", 0.8515, 0.3768, 0.2005], ["S", "2a", 0.0923, 0.0664, 0.1928], ["S", "2a", 0.2168, 0.2447, 0.9286], ["S", "2a", 0.3668, 0.4154, 0.6948], ["S", "2a", 0.482, 0.2636, 0.439], ["S", "2a", 0.608, 0.0627, 0.195], ["S", "2a", 0.7324, 0.2635, 0.9544], ["S", "2a", 0.9619, 0.2712, 0.4368]], "relaxed_in": "r²SCAN+D3", "starting_structure": "a measured one from the Crystallography Open Database", "before_relaxation": {"space_group": "Pc", "cell": {"a": 7.269, "b": 6.361, "c": 12.408, "beta": 106.56}, "sites": [["Ga", "2a", 0, 0.0627, 0], ["Ga", "2a", 0.2514, 0.4225, 0.5097], ["Ga", "2a", 0.3738, 0.2488, 0.2437], ["Ga", "2a", 0.5075, 0.0757, 0.0021], ["Sn", "2a", 0.8498, 0.3801, 0.1976], ["S", "2a", 0.0915, 0.0692, 0.1931], ["S", "2a", 0.2169, 0.2449, 0.9285], ["S", "2a", 0.368, 0.4135, 0.6951], ["S", "2a", 0.4828, 0.2634, 0.4391], ["S", "2a", 0.6094, 0.0647, 0.1948], ["S", "2a", 0.7327, 0.2652, 0.9536], ["S", "2a", 0.9613, 0.2716, 0.4375]]}}, "values": {"volume_Å3_per_atom": 22.9, "density_g_per_cm3": 3.76, "formation_energy_eV_per_atom": -0.783, "band_gap_eV": 2.78, "least_direct_gap_eV": 3.02, "magnetic_order": "none"}, "measured": ["Measured at an unlisted temperature: a = 7.269 Å, b = 6.361 Å, c = 12.408 Å and β = 106.56° (Luo et al., Chemistry of Materials, 2014; COD 4001920). The relaxed volume is the same. In the measured cell, the relaxed fractional coordinates put every atom within 0.04 Å of its measured place."], "notes_on_the_results": {"notes": ["Relaxed Ga₄SnS₇: space group Pc, 24 atoms in the primitive cell, 22.90 Å³ per atom, 3.76 g/cm³", "Neighbours: Ga1, Ga2, Ga3 and Ga4 have 4 S at 2.22 to 2.33 Å [GaS₄ tetrahedron, angles 103 to 118°]. Sn has 4 S (2 at 2.66, 1 at 2.89 and 1 at 3.02 Å) [SnS₄, all to one side, with angles of 78 to 153°]. S1, S5 and S7 have 2 Ga at 2.26 to 2.29 Å (103 to 106° apart) and 1 Sn at 2.66 to 2.89 Å. S2 and S4 have 3 Ga at 2.28 to 2.33 Å. S3 has 2 Ga at 2.22 Å (104° apart). S6 has 2 Ga at 2.24 and 2.26 Å (106° apart) and 1 Sn at 3.02 Å. The shortest Ga–Ga distance is 3.49 Å and Ga–Sn 3.53 Å.", "Formation energy: −0.783 eV per atom, from α-Ga (space group Cmce), grey Sn (space group Fd-3m) and orthorhombic S₈ (space group Fddd).", "Magnetism: no moments survive from a start with parallel spins.", "Band gap (r²SCAN+D3): 2.78 eV, indirect, from the zone-boundary point k = (0.5, 0, 0) to Γ. The least direct gap is 3.02 eV, at Γ. Here k is in the reciprocal axes of the conventional cell."]}, "run_times": {"this_calculation": ["The learned potential PET-MAD, first guess at the structure, which DFT may not use (24 atoms): 11 s on 4 vCPUs (AMD EPYC).", "r²SCAN+D3 single point, 2 runs (24 atoms): 18 s (24 k-points, spin-polarised) and 23 s (72 k-points) on 16 vCPUs (AMD EPYC).", "r²SCAN+D3 relaxation (24 atoms, 24 k-points, 6 steps): 27 s on 16 vCPUs (AMD EPYC).", "r²SCAN+D3 single point with band energies, 2 runs (24 atoms, 24 k-points): 12 s (bands at 26 k-points) and 28 s (bands at 70 k-points) on 16 vCPUs (AMD EPYC).", "s-dftd3, D3 dispersion energies at several volumes (24 atoms): 1 s on 4 vCPUs (AMD EPYC).", "Together these used 30 vCPU-minutes."]}}